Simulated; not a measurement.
{"formula": "Sr2BiNiO6", "space_group": "P2_1/c", "property": "plasma frequency and Fermi velocity", "method": {"name": "r²SCAN+U (U = 2.4 eV on Ni)", "program": "The DFT code and BoltzTraP2 26.3.1", "known_error": "In our tests on 28 metals, its plasma frequencies missed the measured ones by 13% in the median and were mostly too high, most of all in the magnets Fe and FeSn, at 1.7 and 2.6 times the measured."}, "notes": ["BoltzTraP2 interpolated the bands from 588 irreducible k-points. The sums over the Fermi surface are at 300 K, without spin–orbit coupling. The plasma frequency is Drude's, unscreened. All electrons are taken to have one mean free path λ, which isn't calculated. Correlations that make electrons heavier are left out.", "These figures depend on the U, and this method can leave a real Mott insulator metallic.", "These are the figures of the magnetic order that is given, and can change much with that order.", "The remaining notes are on the crystal's structure and ground state.", "r²SCAN+U can choose the wrong magnetic order, or give one to a crystal that really has none."], "caution": "Some of these results are doubtful; see the notes after them.", "values": {"plasma_frequency_eV": 0.33, "rms_fermi_velocity_1e5_m_per_s": 1.6, "resistivity_times_mean_free_path_1e-16_ohm_m2": 765, "lowest_plasma_frequency_eV": 0.23, "highest_plasma_frequency_eV": 0.48, "resistivity_times_mean_free_path_along_best_axis_1e-16_ohm_m2": 404, "resistivity_times_mean_free_path_along_worst_axis_1e-16_ohm_m2": null, "spin_polarisation_of_current_percent": 100}, "structure": {"cell": {"a": 5.609, "b": 5.583, "c": 9.873, "beta": 123.05}, "sites": [["Sr", "4e", 0.2645, 0.0285, 0.7538], ["Bi", "2a", 0, 0, 0], ["Ni", "2d", 0.5, 0, 0.5], ["O", "4e", 0.1843, 0.0053, 0.2464], ["O", "4e", 0.2651, 0.7047, 0.0365], ["O", "4e", 0.3323, 0.2264, 0.0347]], "relaxed_in": "r²SCAN+U (U = 2.4 eV on Ni)", "starting_structure": "a calculated one from the Alexandria database"}, "ground_state": {"method": "r²SCAN+U", "program": "dft", "energy_above_hull_meV_per_atom": 57, "magnetic_order": "ferromagnetic"}, "notes_on_the_results": {"notes": ["The plasma frequency is 0.48 eV at 3° from the normal to the ab plane and 0.23 across that direction, with a root mean square of 0.33.", "The resistivity times λ is 404 × 10⁻¹⁶ Ω m² at 2° from the normal to the ab plane and 1400 across that direction, with a harmonic mean of 765. A product of over 999 isn't given as a value, since it is only rough, and the k-mesh's noise can make it far too low.", "The mean plasma frequency is 0.33 eV for the majority spin and 0.00 eV for the minority spin, which add in squares. In these sums the two spins have 0.02 and 0.00 states per eV and atom. With one relaxation time, the current's spin polarisation is 100%, in favour of the majority spin.", "In this method it has few carriers, whose number rests on a slight overlap of the bands, so these figures are only rough.", "The remaining notes are on the crystal's structure and ground state.", "The gap depends on the magnetic order: on the k-points of the final runs in r²SCAN+U, an order with opposed spins at +6.9 meV per Ni has a gap of about 0.6 eV, where the given order has none.", "The crystal comes out as a metal with its U, which suits insulators: a U favours moments, and an order of charges or orbitals that would open a gap can be missed."]}, "run_times": {"this_property": ["r²SCAN+U single point with band energies, 6 runs (20 atoms, 384 k-points, spin-polarised): from 44 s to 2.0 min (both of those: bands at 320 k-points) on 16 vCPUs, summing to 9.1 min.", "BoltzTraP2, band interpolation and Boltzmann transport, 3 runs (20 atoms, 4 bands): from 2 s (88 irreducible k-points) to 4 s (588 irreducible k-points) on 4 vCPUs (AMD EPYC), summing to 9 s.", "Together these used 2.4 vCPU-hours."]}}